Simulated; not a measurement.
{"property": "adsorption energy", "adsorbate": "iPrOH", "adsorbate_name": "isopropanol", "adsorbate_formula": "C3H8O", "surface": "bare α-Al₂O₃(0001)", "series": ["Adsorption of water and the alcohols, ROH, on bare α-Al₂O₃(0001), changing the group R", "Adsorption of iPrOH on bare oxides, changing the oxide", "Adsorption of iPrOH on α-Al₂O₃(0001), changing how the surface is ended"], "definition": "The energy of the slab with one adsorbate, less those of the relaxed clean slab and the free adsorbate, so that a negative one means binding. It has no zero-point, thermal or spin–orbit term.", "method": "Plane-wave PAW DFT in our DFT code, with a dipole correction and Gaussian smearing of 0.01 eV, extrapolated to none. r²SCAN+rVV10 relaxed the slabs at a cutoff of 570 eV with the Γ point. rev-vdW-DF2, RPBE-D3, HSE06-D3 and ωB97M-V are self-consistent single points on those structures, at 510 eV (570 for ωB97M-V). D3 is the dftd3 library's, with zero damping for RPBE and Becke–Johnson damping for HSE06. VASP 6.6.1 repeated the main single points at 600 eV, from two starts of the spins and with a free moment. The free adsorbate is in a box, at Γ, relaxed from a conformer that the learned potential OrbMol chose. Our DFT code's cutoffs are the middle of a smooth edge, and its single points have its search for lower electronic states. The slab's runs have no spin, and that with the adsorbate was tested for a magnetic state.", "slab": "The slab was cut from the bulk crystal, with 4 Al–O₃–Al layers, of which the lowest is held. Its back is bare and relaxed. Its cell has 56 Al and 84 O, and one adsorbate on one side, which is 0.73 per nm².", "search": "The learned potential PET-MAD with D3 and another learned potential proposed poses from 240 starts and 48 further moves. DFT took a few steps in 10 trials, and went on to relax 4. The search was for the whole molecule, and didn't look for its reactions, whose products may lie much lower. Starts were put in contact, so a barrier may lie between the gas and a structure here.", "known_errors": "Against 25 measured energies of small molecules on bare MgO, TiO₂ and ZnO, r²SCAN+rVV10 passed our check. It missed them by 0.12 eV on average (20% of their mean), always binding too strongly, and changes between like cases by 0.08 eV (23%). The other methods' errors in the energies were 9% in rev-vdW-DF2, 17% in RPBE-D3, 24% in HSE06-D3 and 19% in ωB97M-V. In 76 adsorptions of molecules on silicon and, less often, its oxide and nitride, mostly weak ones, the mean differences from our values corrected to CCSD(T) were 8% (0.05 eV) for r²SCAN+rVV10, 10% for rev-vdW-DF2, 12% for ωB97M-V, 15% for RPBE-D3 and 17% for HSE06-D3. In 70 random cases, two searches that were at least as thorough as this one differed by over 0.05 eV in five (by up to 1.2 eV, or about 50%), and in a sixth only one of them found a minimum with the molecule whole. So a lower structure is missed in a few per cent or more. In 25 cases, 1.3 to 2 times the area moved the energy by 0.02 eV on average (1%), and 0.19 at most. In 27 cases on nine crystalline faces, a slab half as thick again moved it by 0.01 eV on average (1%) and 0.08 at most, but on rutile TiO₂(110) the thickness moved it by up to 0.3 eV (12%).", "adsorption_energy_eV": {"r²SCAN+rVV10": -1.83, "rev-vdW-DF2": -1.64, "RPBE-D3": -1.6, "HSE06-D3": -1.87, "ωB97M-V": -1.84, "r²SCAN+rVV10 in VASP": -1.87}, "agreement": "The 5 functionals agree on the sign. They span 0.27 eV, or 15% of r²SCAN+rVV10's value.", "log10_of_the_desorption_rate_per_s": {"about": "Only an estimate, which takes the binding energy for the barrier. Its prefactor of 1e16 per second is assumed, and could be off by two or three powers of ten. Each 0.1 eV of error in the energy is about another, and r²SCAN+rVV10 mostly binds too strongly, so the true rate is probably higher, and may lie outside the range. A reaction may come first.", "150 °C": {"r²SCAN+rVV10": -6, "range_over_the_functionals": [-6, -3]}, "300 °C": {"r²SCAN+rVV10": 0, "range_over_the_functionals": [0, 2]}}, "in_r²SCAN+rVV10": {"geometry": {"about": "A bond here is a distance within 0.4 Å of the sum of two covalent radii, or 0.3 Å with H.", "binding": "Its O is bonded to 1 Al of the surface.", "bonds_to_the_surface": {"adsorbate O (which had bonds to 1 C and 1 H) to surface Al (which had bonds to 3 O)": {"ang": [1.89], "bond_index_ICOBI": [0.41]}}, "height_of_its_lowest_O_over_the_outermost_Al_and_O_ang": 2.26, "its_most_changed_bonds_free_and_adsorbed_ang": {"C–O": [[1.432, 1.481]], "C–C": [[1.519, 1.508], [1.513, 1.511]]}, "angles_free_and_adsorbed_deg": {"at its bonded O": [[108.0], [110.8]]}, "largest_move_in_the_slab_but_for_H_ang": {"Al": 0.31}, "shortest_distance_to_its_periodic_images_ang": 8.3}, "parts_of_the_energy_eV": {"straining_the_slab": 0.31, "straining_the_adsorbate": 0.06, "joining_the_two_in_those_shapes": -2.2}, "rVV10's_term_within_the_whole_eV": -0.29, "bader_charges_e": {"net_on_the_adsorbate's_atoms": 0.01, "at_its_closest_bonds_before_and_after": {"adsorbate O (which had bonds to 1 C and 1 H)": [-1.11, -1.24], "surface Al (which had bonds to 3 O)": [2.55, 2.58]}}, "dipole_of_the_free_adsorbate_debye": 1.6, "shift_of_the_vacuum_level_on_adsorption_eV": -0.67, "structure": {"about": "In Å, from the slab's nearest atom, with z along the outward normal.", "cell_ang": [[12.576, 0.0, 0.0], [-6.288, 10.891, 0.0], [0.0, 0.0, 28.0]], "adsorbate": ["C -0.82 -2.25 2.76", "C -0.68 -0.75 2.86", "C -1.96 0.00 2.63", "O 0.29 -0.28 1.85", "H -1.20 -2.53 1.77", "H 0.14 -2.76 2.92", "H -1.51 -2.61 3.52", "H -0.23 -0.47 3.82", "H -1.78 1.08 2.62", "H -2.41 -0.28 1.67", "H -2.66 -0.23 3.43", "H 1.10 -0.81 1.86"], "nearest_atoms_of_the_slab": ["Al 0.00 0.00 0.00", "O 1.55 -0.58 -0.47", "O -2.92 0.97 -0.45", "O -1.28 -1.04 -0.47", "O -2.01 -3.69 -0.45", "O -3.86 -1.45 -0.44", "O 0.62 -3.00 -0.43", "O -0.28 1.63 -0.46", "Al -0.89 -2.56 -1.32", "Al -3.60 -3.11 -0.39", "Al -2.67 -0.51 -1.60", "Al -4.50 1.56 -0.37", "O 3.18 -2.62 -0.44", "Al 0.89 -4.66 -0.39", "Al 1.78 -2.05 -1.60", "Al 2.67 0.52 -1.32", "O 2.29 2.04 -0.44", "Al -1.78 2.06 -1.31"]}}, "orbital_levels_from_the_vacuum_eV": {"about": "A thin slab's edges differ from a thick crystal's, and may be those of either face. An empty level within 1.2 eV of the vacuum is left out.", "r²SCAN+rVV10": {"clean_slab_over_the_whole_zone": {"highest_filled": -6.63, "lowest_empty": -1.29}, "free_adsorbate": {"highest_filled": -6.49}, "with_the_adsorbate_on_the_mesh": {"highest_filled": -5.92, "shares_of_those_on_the_adsorbate": [0.0]}}, "HSE06": {"clean_slab_over_the_whole_zone": {"highest_filled": -7.37}, "free_adsorbate": {"highest_filled": -7.42}, "with_the_adsorbate_on_the_mesh": {"highest_filled": -6.67, "shares_of_those_on_the_adsorbate": [0.0]}}}, "runs_below": "They are those on the slab with its adsorbate, and any that ran out of memory. The references' had like inputs, and are left out with their warnings. The first steps were stopped after six on purpose, which our DFT code can call a failure.", "run_times": ["relaxations with a learned potential, and not DFT (152 atoms): 31 s on one shared H100.", "search for poses with the learned potential PET-MAD-S 1.6.0 and D3 (152 atoms): 1,999 s on 16 vCPUs (AMD EPYC).", "r²SCAN+rVV10 first steps from several poses in our DFT code, 3 runs (152 atoms): 201 to 432 s each on 8 vCPUs (AMD EPYC).", "r²SCAN+rVV10 relaxation in our DFT code, 3 runs (152 atoms): 77 to 318 s each on 8 vCPUs (AMD EPYC).", "r²SCAN+rVV10 single point in our DFT code, 2 runs (152 atoms): 135 to 254 s each on 8 vCPUs (AMD EPYC).", "rev-vdW-DF2 and RPBE single points in our DFT code (152 atoms): 60 s on 8 vCPUs (AMD EPYC).", "HSE06 single point in our DFT code (152 atoms): 21 s on one H200.", "ωB97M-V single point in our DFT code (152 atoms): 19 s on one H200."]}